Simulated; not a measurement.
{"formula": "MoRu4Al3", "space_group": "P4/mmm", "property": "relaxed structure and formation energy", "method": {"name": "r²SCAN", "program": "dft", "known_error": "On alloys and other crystals with few anions or none in our tests, it missed measured formation enthalpies by 0.05 eV per atom and volumes by 1.5% on average. Its competing phases and elements may have used any of our builds. Put on one zero, their energies agreed within 0.13 meV per atom in nine of ten, but about one magnetic run in fifty ended in another state."}, "notes": ["A learned potential took the relaxation's first steps, and DFT finished it. No distortion of lower symmetry was looked for, except any that an order of spins or orbitals brings, so the crystal may be unstable against one.", "The hull is built from a list of measured and predicted phases of these elements, in the same method. Most of those were relaxed by a learned potential and then loosely by DFT, which in a few left the potential's cell as it was.", "In our tests the cohesive energies of 22 transition metals missed by 0.4 eV per atom on average, and a compound carries its elements' errors in proportion.", "The states at the Fermi level are averaged over about 0.1 eV.", "A label such as Al1 counts that element's sites, in the structure's order.", "The formation energy is relative to bcc Mo, hcp Ru and fcc Al."], "structure": {"cell": {"a": 4.255, "c": 6.025}, "sites": [["Mo", "1a", 0, 0, 0], ["Ru", "4i", 0, 0.5, 0.2513], ["Al", "1b", 0, 0, 0.5], ["Al", "1c", 0.5, 0.5, 0], ["Al", "1d", 0.5, 0.5, 0.5]], "relaxed_in": "r²SCAN", "before_relaxation": {"source": "a calculated one from the Alexandria database", "space_group": "P4/mmm", "cell": {"a": 4.282, "c": 6.078}, "sites": [["Mo", "1a", 0, 0, 0], ["Ru", "4i", 0, 0.5, 0.2521], ["Al", "1b", 0, 0, 0.5], ["Al", "1c", 0.5, 0.5, 0], ["Al", "1d", 0.5, 0.5, 0.5]]}}, "values": {"formation_energy_eV_per_atom": -0.634, "energy_above_hull_meV_per_atom": 0, "cohesive_energy_eV_per_atom": 5.83, "band_gap_eV": 0.0, "states_at_fermi_level_per_eV_per_atom": 0.32, "unenhanced_sommerfeld_coefficient_mJ_per_K2_per_mol_of_atoms": 0.76, "density_g_per_cm3": 8.84, "volume_Å3_per_atom": 13.64, "magnetic_order": "none", "dimensions_of_bonding": 3, "is_polar": false, "nearest_neighbours_Å": {"Ru–Al": 2.6, "Mo–Ru": 2.61}, "neighbours": {"Mo": "8 Ru at 2.61 Å and 6 Al at 3.01 Å", "Ru": "6 Al (4 at 2.60 and 2 at 2.61 Å), 2 Mo at 2.61 Å and 6 Ru (1 at 3.00, 4 at 3.01 and 1 at 3.03 Å)", "Al1": "8 Ru at 2.60 Å, 4 Al at 3.01 Å and 2 Mo at 3.01 Å", "Al2": "8 Ru at 2.61 Å, 4 Mo at 3.01 Å and 2 Al at 3.01 Å", "Al3": "8 Ru at 2.60 Å and 6 Al at 3.01 Å"}, "lowest_mixture_of_other_formulas": [{"formula": "MoRu6Al5", "space_group": "Immm", "share_of_atoms": 0.9, "formation_energy_eV_per_atom": -0.663, "structure_is_from": "Alexandria"}, {"formula": "MoRu3", "space_group": "P6_3/mmc", "share_of_atoms": 0.067, "formation_energy_eV_per_atom": -0.05, "structure_is_from": "the Materials Project"}, {"formula": "Mo", "share_of_atoms": 0.033}], "energy_above_that_mixture_meV_per_atom": -34}, "notes_on_the_results": {"notes": ["Another structure of this formula, one built by analogy with a form of MoRu₄Ga₃, in space group I4/mmm, lies 3 meV per atom above the crystal, which counts as a tie, and has nearly the same volume.", "The relaxed crystal is itself among the listed phases, one from Alexandria.", "No lower state came from starting with parallel spins."]}, "run_times": {"relaxation_and_ground_state": ["The learned potential PET-MAD, first guess at the structure, which DFT may not use (8 atoms): 13 s on 4 vCPUs (Intel Xeon).", "r²SCAN single point, 5 runs (8 atoms): from 5 s (96 k-points, spin-polarised) to 8 s (768 k-points) on 4 vCPUs, summing to 33 s.", "r²SCAN relaxation, 2 runs (8 atoms): 7 s (360 k-points, 5 steps) and 16 s (768 k-points, 4 steps) on 4 vCPUs.", "r²SCAN single point with band energies (8 atoms, 392 k-points, bands at 193 k-points): 9 s on 4 vCPUs (AMD EPYC 9R45).", "Together these used 5.2 vCPU-minutes."]}}